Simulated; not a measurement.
{"formula": "Y6Rh5Ir", "space_group": "Cmmm", "property": "relaxed structure and formation energy", "method": {"name": "r²SCAN", "program": "dft", "known_error": "On alloys and other crystals with few anions or none in our tests, it missed measured formation enthalpies by 0.05 eV per atom and volumes by 1.5% on average. Its competing phases and elements may have used any of our builds. Put on one zero, their energies agreed within 0.13 meV per atom in nine of ten, but about one magnetic run in fifty ended in another state."}, "notes": ["A learned potential took the relaxation's first steps, and DFT finished it. No distortion of lower symmetry was looked for, except any that an order of spins or orbitals brings, so the crystal may be unstable against one.", "The values with spin–orbit coupling rest on a further run, with no atom moved. All the others leave it out.", "The hull is built from a list of measured and predicted phases of these elements, in the same method. Most of those were relaxed by a learned potential and then loosely by DFT, which in a few left the potential's cell as it was.", "In our tests the cohesive energies of 22 transition metals missed by 0.4 eV per atom on average, and a compound carries its elements' errors in proportion.", "The states at the Fermi level are averaged over about 0.1 eV.", "A label such as Y1 counts that element's sites, in the structure's order.", "The formation energy is relative to hcp Y (ferromagnetic in r²SCAN, unlike the real metal; the moments lower that metal by about 40 meV per Y atom), fcc Rh and fcc Ir.", "Our list of phases has no other structure of this formula, so none was compared."], "structure": {"cell": {"a": 4.831, "b": 14.516, "c": 6.821}, "sites": [["Y", "4k", 0, 0, 0.2511], ["Y", "8n", 0, 0.3339, 0.2504], ["Rh", "2b", 0.5, 0, 0], ["Rh", "4i", 0, 0.1666, 0], ["Rh", "4j", 0, 0.168, 0.5], ["Ir", "2c", 0.5, 0, 0.5]], "relaxed_in": "r²SCAN", "before_relaxation": {"source": "a calculated one from the Alexandria database", "space_group": "Cmmm", "cell": {"a": 4.838, "b": 14.522, "c": 6.94}, "sites": [["Y", "4k", 0, 0, 0.2512], ["Y", "8n", 0, 0.3341, 0.2503], ["Rh", "2b", 0.5, 0, 0], ["Rh", "4i", 0, 0.1666, 0], ["Rh", "4j", 0, 0.1681, 0.5], ["Ir", "2c", 0.5, 0, 0.5]]}}, "values": {"formation_energy_eV_per_atom": -0.879, "energy_above_hull_meV_per_atom": 1, "cohesive_energy_eV_per_atom": 5.8, "band_gap_eV": 0.0, "states_at_fermi_level_per_eV_per_atom": 0.38, "unenhanced_sommerfeld_coefficient_mJ_per_K2_per_mol_of_atoms": 0.9, "density_g_per_cm3": 8.61, "volume_Å3_per_atom": 19.93, "magnetic_order": "none", "formation_energy_with_spin_orbit_eV_per_atom": -0.873, "band_gap_with_spin_orbit_eV": 0.0, "states_at_fermi_level_with_spin_orbit_per_eV_per_atom": 0.38, "dimensions_of_bonding": 3, "is_polar": false, "nearest_neighbours_Å": {"Y–Ir": 2.95, "Y–Rh": 2.95}, "neighbours": {"Y1": "2 Ir at 2.95 Å, 6 Rh (4 at 2.96 and 2 at 2.97 Å) and 6 Y (1 at 3.39, 4 at 3.41 and 1 at 3.43 Å)", "Y2": "7 Rh (1 at 2.95, 5 at 2.96 and 1 at 2.97 Å), 1 Ir at 2.95 Å and 6 Y at 3.40 to 3.43 Å", "Rh1": "8 Y at 2.96 Å, 2 Ir at 3.41 Å and 4 Rh at 3.42 Å", "Rh2": "8 Y (6 at 2.96 and 2 at 2.97 Å) and 6 Rh (2 at 3.41 and 4 at 3.42 Å)", "Rh3": "8 Y (2 at 2.95, 4 at 2.96 and 2 at 2.97 Å), 4 Rh (2 at 3.39 and 2 at 3.41 Å) and 2 Ir at 3.43 Å", "Ir": "8 Y at 2.95 Å and 6 Rh (2 at 3.41 and 4 at 3.43 Å)"}, "lowest_mixture_of_other_formulas": [{"formula": "YRh", "space_group": "Pm-3m", "share_of_atoms": 0.5, "formation_energy_eV_per_atom": -0.874, "structure_is_from": "the Materials Project"}, {"formula": "Y3Rh2Ir", "space_group": "P-3m1", "share_of_atoms": 0.5, "formation_energy_eV_per_atom": -0.886, "structure_is_from": "Alexandria"}], "energy_above_that_mixture_meV_per_atom": 1}, "notes_on_the_results": {"notes": ["The relaxed crystal is itself among the listed phases, one from Alexandria.", "No lower state came from starting with parallel or opposed spins. The first, coarse run had moments, which died in the relaxation."]}, "run_times": {"relaxation_and_ground_state": ["The learned potential PET-MAD, first guess at the structure, which DFT may not use (12 atoms): 14 s on 4 vCPUs (AMD EPYC).", "r²SCAN single point, 10 runs (12 atoms): from 15 s (144 k-points, light settings) to 48 s (144 k-points, spin-polarised, light settings) on 4 vCPUs (AMD EPYC), summing to 6.0 min.", "r²SCAN single point (12 atoms, 420 k-points): 13 s on 16 vCPUs (AMD EPYC).", "r²SCAN relaxation, 3 runs (12 atoms, 4 steps): from 16 s (420 k-points) to 23 s (160 k-points, spin-polarised) on 16 vCPUs (AMD EPYC), summing to 59 s.", "r²SCAN single point with band energies (12 atoms, 192 k-points, bands at 190 k-points): 14 s on 16 vCPUs (AMD EPYC).", "r²SCAN single point with density of states (12 atoms, 72 k-points, 576-point k-mesh for the density of states): 10 s on 16 vCPUs (Intel Xeon).", "r²SCAN+SOC single point with density of states (12 atoms, 72 k-points, 576-point k-mesh for the density of states): 31 s on 16 vCPUs (AMD EPYC).", "Together these used 59 vCPU-minutes."]}}